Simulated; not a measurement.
{"fragment": "MoO(C2H4)F3", "formula": "MoC2H4OF3", "face": "Mo(110)", "about": "Part of a network of reactions for the thermal atomic layer deposition of Mo on itself. The slab was cut from the crystal at rev-vdW-DF2's lattice (a = 3.149 Å), and is 6.7 Å thick, with its lowest 50% of atoms held. In rev-vdW-DF2's tests of this slab with Cl, CO and an adatom, a finer k-mesh than the energies' moved an energy of adsorption by up to 0.03 eV (1.5%), a wider cell (where the site was the same) by 0.02 eV (0.8%), and more held layers by 0.02 eV (0.9%), where the percentages are of those energies' mean size. ", "method": "Plane-wave PAW DFT. rev-vdW-DF2 made the structures and vibrations, from starts that learned potentials proposed, and r²SCAN+rVV10, optB88-vdW and RPBE are single points on those structures. optB88-vdW is close kin to rev-vdW-DF2, so their agreement shows little, and RPBE has no dispersion, so it binds large fragments too weakly. A star marks what is adsorbed. Each fragment is alone in its cell on a clean face, where a film that grows is crowded and rough. Energies are electronic, with no zero-point energy unless they say so. The slab is Mo64, with its lowest 32 atoms held, in a cell of 1.12 nm² by 25 Å, with a dipole correction. Its k-mesh is 2×2 shifted for structures and 3×3 for energies, which are extrapolated from a Gaussian smearing of 0.2 eV. Each energy had a search for lower electronic states. rev-vdW-DF2's also tested for a magnet, and the other methods have spin only where it found one. Free molecules and solids were relaxed in rev-vdW-DF2 too, in cells and meshes of their own, and each method has one cutoff for them and the slab. Atoms count as bonded within 1.22 times the sum of their covalent radii plus 0.1 Å, and hollows of different stacking aren't told apart. Wavenumbers are with the slab held still, so by the reduced mass the stretch of a bond to one of its atoms is too low, by up to about half where that atom is much the lighter.", "search": "The learned potential PET-MAD relaxed 112 starts, which were made by docking it at random sites. It then tried 96 changes to the lowest. Another learned potential relaxed 144 more starts. DFT relaxed 5 of the proposed structures.", "known_errors": ["Against 9 binding energies of H, O and small molecules on Ru, Rh and Ir, derived from measurements, the mean absolute error was 0.33 eV (29% of the mean size) in rev-vdW-DF2, 0.49 (43%) in r²SCAN+rVV10, 0.33 (29%) in optB88-vdW and 0.29 (25%) in RPBE. In rev-vdW-DF2, all of them were too strong. RPBE's error is mostly that of NH₃ and two alkanes, which it binds too weakly or not at all. In rev-vdW-DF2, 7 differences between them of over 0.2 eV (0.61 on average) were 25% off, and 100% had the right sign. So rev-vdW-DF2 missed our pass mark (0.2 eV and 25%, with differences under 50% off and 85% right in sign). Trends between faces are barely tested. No measured case had a halogen, a precursor or a large ligand, or was on Mo or a compound.", "In all 26 whole reactions that were checked against tabulated enthalpies (of metal halides, carbonyls and RuO₄), all four methods put the way from the gaseous precursor to the film too far uphill, by a mean 1.6 to 1.9 eV a molecule (47% to 57% of the mean size). Their spread doesn't show this error, and how it's shared among the steps is unknown.", "A random 75 early fragments were searched again, about three times as hard and from another seed. In rev-vdW-DF2 that found a state over 0.1 eV lower (3% of a mean formation energy) in 6 of them, by at most 0.8 eV. The larger ones among them had had about 50 to 65 starts on PET-MAD, where later ones have 112."], "first_starts_that_became_something_else_on_PET-MAD": {"MoO(C2H4)F2* + F*": 28, "MoO(C2H4)F* + 2 F*": 9, "Mo(C2H4)F3* + O*": 7, "Mo(C2H4)F2* + F* + O*": 2, "others": 4}, "formation_energy_eV": {"reaction": "Mo(solid) + 2 CH4(g) + 3 HF(g) + H2O(g) → MoO(C2H4)F3* + 4.5 H2(g)", "rev-vdW-DF2": -3.11, "r²SCAN+rVV10": -3.5, "optB88-vdW": -3.41, "RPBE": -0.88, "range": "2.62 eV, 96% of their mean size (0.39 eV without RPBE)", "signs": "agree"}, "in_rev-vdW-DF2": {"bonded": "Mo to 4 Mo; C to 3 Mo; H to 1 Mo (×2); C to 1 Mo; F to 1 Mo (×2); O to 3 Mo", "bonds_to_the_slab_Å": {"Mo1–Mo(s)": [2.64, 2.67, 2.75, 3.14], "C2–Mo(s)": [2.32, 2.32, 2.4], "H3–Mo(s)": [2.08], "H4–Mo(s)": [2.16], "C5–Mo(s)": [2.3], "F9–Mo(s)": [2.18], "F10–Mo(s)": [2.11], "O11–Mo(s)": [2.05, 2.09, 2.26]}, "own_bonds_Å": {"C2–H3": 1.15, "Mo1–C5": 2.28, "C2–C5": 1.5, "Mo1–F8": 1.92, "Mo1–F9": 2.07, "Mo1–F10": 2.12, "Mo1–O11": 2.08}, "bader_charge_e": -2.18, "bader_charges_e": {"Mo1": 1.57, "C2": -0.45, "C5": -0.34, "F8": -0.62, "F9": -0.67, "F10": -0.7, "O11": -1.09}, "work_function_eV": {"clean": 4.84, "with_it": 5.2}, "d_band_centre_of_the_bonded_atoms_when_clean_eV": -0.21, "largest_move_of_a_slab_atom_Å": 0.19, "wavenumbers_cm-1": "55 92 121 151 163 175 213 231 256 282 295 304 322 366 390 404 445 452 506 583 636 686 918 994 1072 1129 1154 1275 1361 2445 2594 2812 3004", "poses_and_their_eV_above_it_on_the_structures_mesh": [["Mo to 4 Mo; C to 3 Mo; H to 1 Mo (×2); C to 1 Mo; F to 1 Mo (×2); O to 3 Mo", 0.0], ["Mo to 4 Mo; C to 1 Mo; C to 3 Mo; H to 1 Mo; F to 1 Mo (×2); O to 3 Mo", 0.03], ["Mo to 4 Mo; C to 3 Mo; H to 1 Mo (×2); C to 1 Mo; F to 1 Mo (×2); O to 3 Mo", 0.12], ["Mo to 4 Mo; C to 3 Mo; H to 1 Mo (×2); C to 1 Mo; F to 1 Mo; F to 2 Mo; O to 3 Mo", 0.22], ["Mo to 4 Mo; C to 3 Mo; H to 1 Mo; C to 1 Mo; F to 1 Mo (×3); O to 3 Mo", 0.33]], "structure_Å": "Mo1 0.00 0.00 2.08; C2 1.12 3.29 1.73; H3 2.07 3.87 2.01; H4 0.27 3.92 2.12; C5 1.15 1.94 2.39; H6 0.37 1.88 3.19; H7 2.13 1.67 2.81; F8 -0.40 -0.43 3.90; F9 1.91 -0.77 2.32; F10 -1.73 1.22 2.25; O11 0.01 -1.94 1.34; Mo(s) -1.21 -1.03 -0.03; Mo(s) -1.97 1.52 0.17; Mo(s) 1.70 -1.03 0.16; Mo(s) 0.84 1.62 0.14; Mo(s) -0.20 4.16 0.02; Mo(s) 2.61 4.08 0.01; Mo(s) -0.11 -3.60 0.08"}, "run_times": ["a search for a fragment's poses with the learned potential PET-MAD (75 atoms): 729 s on 16 vCPUs (AMD EPYC).", "relaxations with a learned potential, and not DFT (75 atoms): 40 s on one shared H100.", "rev-vdW-DF2 relaxation of a slab, 6 runs (64 to 75 atoms): 29 to 194 s each on 16 vCPUs (AMD EPYC).", "rev-vdW-DF2 single point on a slab, with a search for lower electronic states, 3 runs (64 to 75 atoms): 20 to 321 s each on 16 vCPUs (AMD EPYC).", "r²SCAN+rVV10 single point on a slab, with a search for lower electronic states, 2 runs (64 to 75 atoms): 166 to 348 s each on 16 vCPUs (AMD EPYC, Intel Xeon).", "optB88-vdW single point on a slab, with a search for lower electronic states, 2 runs (64 to 75 atoms): 41 to 70 s each on 16 vCPUs (AMD EPYC).", "RPBE single point on a slab, with a search for lower electronic states, 2 runs (64 to 75 atoms): 45 to 144 s each on 16 vCPUs (AMD EPYC, Intel Xeon).", "rev-vdW-DF2 force constants of an adsorbate by finite differences in the DFT code, 2 runs (75 atoms): 390 to 1,931 s each on 16 vCPUs (AMD EPYC, Intel Xeon)."]}